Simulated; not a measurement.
{"formula": "YNi6Ga4", "space_group": "P-6m2", "property": "relaxed structure and formation energy", "method": {"name": "r²SCAN", "program": "dft", "known_error": "On alloys and other crystals with few anions or none in our tests, it missed measured formation enthalpies by 0.05 eV per atom and volumes by 1.5% on average. Its competing phases and elements may have used any of our builds. Put on one zero, their energies agreed within 0.13 meV per atom in nine of ten, but about one magnetic run in fifty ended in another state."}, "notes": ["A learned potential took the relaxation's first steps, and DFT finished it. No distortion of lower symmetry was looked for, except any that an order of spins or orbitals brings, so the crystal may be unstable against one.", "The hull is built from a list of measured and predicted phases of these elements, in the same method. Most of those were relaxed by a learned potential and then loosely by DFT, which in a few left the potential's cell as it was.", "In our tests the cohesive energies of 22 transition metals missed by 0.4 eV per atom on average, and a compound carries its elements' errors in proportion.", "The states at the Fermi level are averaged over about 0.1 eV.", "A label such as Ni1 counts that element's sites, in the structure's order.", "The formation energy is relative to hcp Y (ferromagnetic in r²SCAN, unlike the real metal; the moments lower that metal by about 40 meV per Y atom), ferromagnetic fcc Ni and α-Ga.", "Our list of phases has no other structure of this formula, so none was compared."], "structure": {"cell": {"a": 6.753, "c": 3.764}, "sites": [["Y", "1a", 0, 0, 0], ["Ni", "3j", 0.5347, 0.4653, 0], ["Ni", "3k", 0.207, 0.793, 0.5], ["Ga", "1c", "1/3", "2/3", 0], ["Ga", "3k", 0.8012, 0.1988, 0.5]], "relaxed_in": "r²SCAN", "before_relaxation": {"source": "a calculated one from the Alexandria database", "space_group": "P-6m2", "cell": {"a": 6.83, "c": 3.807}, "sites": [["Y", "1a", 0, 0, 0], ["Ni", "3j", 0.5351, 0.4649, 0], ["Ni", "3k", 0.2067, 0.7933, 0.5], ["Ga", "1c", "1/3", "2/3", 0], ["Ga", "3k", 0.8019, 0.1981, 0.5]]}}, "values": {"formation_energy_eV_per_atom": -0.435, "energy_above_hull_meV_per_atom": 42, "cohesive_energy_eV_per_atom": 4.38, "band_gap_eV": 0.0, "states_at_fermi_level_per_eV_per_atom": 0.62, "unenhanced_sommerfeld_coefficient_mJ_per_K2_per_mol_of_atoms": 1.46, "density_g_per_cm3": 8.04, "volume_Å3_per_atom": 13.51, "magnetic_order": "none", "dimensions_of_bonding": 3, "is_polar": false, "nearest_neighbours_Å": {"Ni–Ga": 2.36, "Y–Ga": 2.99}, "neighbours": {"Y": "6 Ga at 2.99 Å and 12 Ni (6 at 3.07 and 6 at 3.40 Å)", "Ni1": "5 Ga (1 at 2.36 and 4 at 2.44 Å), 6 Ni (2 at 2.67 and 4 at 2.79 Å) and 2 Y at 3.40 Å", "Ni2": "4 Ga (2 at 2.37 and 2 at 2.39 Å), 6 Ni (2 at 2.56 and 4 at 2.79 Å) and 2 Y at 3.07 Å [distorted cuboctahedron]", "Ga1": "9 Ni (3 at 2.36 and 6 at 2.39 Å)", "Ga2": "6 Ni (2 at 2.37 and 4 at 2.44 Å), 2 Ga at 2.73 Å and 2 Y at 2.99 Å"}, "shortest_distances_of_other_pairs_Å": {"Y–Y": 3.76}, "lowest_mixture_of_other_formulas": [{"formula": "YNi3Ga2", "space_group": "P-62m", "share_of_atoms": 0.545, "formation_energy_eV_per_atom": -0.566, "structure_is_by_analogy": true}, {"formula": "Ni13Ga9", "space_group": "C2/m", "share_of_atoms": 0.333, "formation_energy_eV_per_atom": -0.376, "structure_is_from": "the Materials Project"}, {"formula": "Ni5Ga3", "space_group": "Cmmm", "share_of_atoms": 0.121, "formation_energy_eV_per_atom": -0.359, "structure_is_from": "the Materials Project"}], "energy_above_that_mixture_meV_per_atom": 42}, "notes_on_the_results": {"notes": ["The YNi₃Ga₂ in the mixture lies 14 meV per atom below a measured form, which is in space group P6/mmm (COD 1523637).", "The relaxed crystal is itself among the listed phases, one from Alexandria.", "No lower state came from starting with parallel or opposed spins."]}, "run_times": {"relaxation_and_ground_state": ["The learned potential PET-OMat, first guess at the structure, which DFT may not use (11 atoms): 9 s on 4 vCPUs (AMD EPYC).", "r²SCAN single point, 10 runs (11 atoms): from 15 s (270 k-points, light settings) to 49 s (270 k-points, spin-polarised, light settings) on 4 vCPUs (AMD EPYC), summing to 4.9 min.", "r²SCAN single point, 3 runs (spin-polarised, light settings): from 18 s (11 atoms, 270 k-points) to 41 s (22 atoms, 180 k-points) on 16 vCPUs (AMD EPYC), summing to 80 s.", "r²SCAN relaxation (11 atoms, 360 k-points, 6 steps): 13 s on 16 vCPUs (AMD EPYC).", "r²SCAN single point with band energies (11 atoms, 396 k-points, bands at 148 k-points): 12 s on 16 vCPUs (AMD EPYC).", "Together these used 48 vCPU-minutes."]}}